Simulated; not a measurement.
{"formula": "NiCo(TeO3)2", "space_group": "C2", "property": "phonon spectrum", "method": {"name": "harmonic phonons by finite displacements in r²SCAN+U", "program": "The DFT code for the forces and phonopy 4.13 for the dynamical matrices, with our own scripts for the force constants, their interpolation and the sums", "known_error": "In our tests of r²SCAN on magnetic insulators, mostly with a U, the highest optical frequency at Γ, without any longitudinal shift, was typically 1% from the measured one and at worst 35% (17 crystals), and the entropy, which lacks the spins' part, up to 22% too low (4). Those tests had phonopy's usual interpolation, and not this one, which hasn't been tested against measurement. It's least sure for the softest sound waves, which it can make too stiff or too soft, and so for the displacements, above all in layers, chains or molecules."}, "notes": ["The force constants are from frozen waves at 6 distinct wavevectors, on a superlattice that is at least 11 Å across.", "The LO–TO splitting is from Born charges and ε∞ found by perturbation theory with PBEsol+U, on the crystal as relaxed in PBEsol+U, with a U of 3.32 eV on Co and 6.2 eV on Ni, so the longitudinal modes and the highest frequency are less sure than the rest.", "The optical frequencies at Γ are without the shift of the longitudinal modes.", "The sums over the modes are given whether or not the crystal survives to each temperature, and leave out anharmonicity, thermal expansion and the spins' part.", "The forces are those of its calculated ferrimagnetic order at 0 K.", "An instability between the calculated wavevectors could be missed, as could a weak one to a uniform strain.", "The Debye temperature is that of a Debye spectrum with the same mean frequency, and can lie far from the usual one, which rests on the sound waves.", "Wavevectors q are in the reciprocal axes of the conventional cell.", "The values leave out spin–orbit coupling.", "The remaining notes are on the crystal's structure and ground state.", "In our tests on oxides, the gap in r²SCAN with a U missed measured ones by 0.5 eV on average, and was about as often too wide as too narrow.", "r²SCAN+U can choose the wrong magnetic order, or give one to a crystal that really has none."], "values": {"has_imaginary_modes": false, "highest_frequency_cm-1": 761, "optical_frequencies_at_gamma_cm-1": [84, 89, 103, 115, 149, 174, 176, 208, 212, 226, 232, 250, 283, 296, 353, 374, 374, 411, 453, 472, 546, 598, 615, 657, 696, 719, 732], "highest_longitudinal_frequency_at_gamma_cm-1": 761, "frequencies_at_zone_boundary_cm-1": {"q = (1/2, 1/2, 0)": [44, 52, 69, 72, 114, 122, 144, 149, 169, 172, 192, 221, 227, 237, 254, 282, 316, 333, 382, 387, 425, 442, 524, 530, 607, 657, 663, 710, 723, 739], "q = (1, 0, 1/2)": [44, 68, 69, 87, 109, 123, 139, 147, 172, 177, 187, 200, 233, 239, 277, 281, 308, 354, 376, 388, 412, 444, 524, 533, 605, 611, 679, 681, 725, 761], "q = (1/2, 1/2, 1/2)": [46, 56, 69, 103, 107, 117, 136, 155, 159, 169, 188, 206, 217, 233, 256, 284, 322, 360, 376, 387, 440, 454, 475, 543, 609, 638, 676, 680, 722, 750], "q = (1, 0, 0)": [53, 69, 87, 105, 108, 132, 136, 155, 159, 173, 180, 200, 217, 221, 279, 291, 339, 350, 375, 391, 417, 467, 474, 537, 608, 665, 671, 698, 728, 731], "q = (0, 0, 1/2)": [60, 79, 80, 89, 92, 103, 132, 153, 158, 181, 185, 217, 243, 247, 265, 285, 321, 348, 372, 394, 406, 451, 518, 527, 608, 665, 673, 690, 716, 741]}, "dispersion_cm-1": {"(ζ, 0, 0)": {"ζ = 0": [0, 0, 0, 84, 98, 115, 146, 157, 174, 176, 208, 226, 229, 232, 256, 283, 301, 353, 374, 379, 411, 453, 523, 546, 615, 625, 696, 702, 719, 749], "ζ = 1/2*": [53, 59, 67, 74, 103, 115, 149, 158, 171, 180, 197, 210, 222, 242, 263, 286, 313, 338, 381, 390, 414, 445, 527, 531, 612, 641, 688, 699, 721, 744], "ζ = 1": [53, 69, 87, 105, 108, 132, 136, 155, 159, 173, 180, 200, 217, 221, 279, 291, 339, 350, 375, 391, 417, 467, 474, 537, 608, 665, 671, 698, 728, 731]}, "(0, ζ, 0)": {"ζ = 0": [0, 0, 0, 85, 89, 103, 116, 149, 174, 178, 208, 212, 229, 235, 250, 283, 296, 359, 374, 379, 452, 453, 472, 547, 598, 644, 657, 710, 729, 732], "ζ = 1/2*": [37, 53, 74, 94, 95, 116, 122, 152, 158, 176, 199, 211, 220, 230, 259, 284, 313, 357, 378, 383, 440, 460, 475, 542, 606, 651, 662, 709, 726, 730], "ζ = 1": [53, 69, 87, 105, 108, 132, 136, 155, 159, 173, 180, 200, 217, 221, 279, 291, 339, 350, 375, 391, 417, 467, 474, 537, 608, 665, 671, 698, 728, 731]}, "(0, 0, ζ)": {"ζ = 0": [0, 0, 0, 84, 96, 115, 137, 151, 175, 176, 208, 220, 226, 232, 252, 283, 329, 353, 374, 380, 411, 453, 494, 546, 615, 655, 694, 696, 719, 737], "ζ = 1/4*": [40, 45, 68, 83, 100, 110, 133, 152, 172, 177, 194, 218, 230, 240, 262, 283, 326, 348, 374, 386, 408, 455, 501, 541, 612, 659, 685, 692, 718, 739], "ζ = 1/2": [60, 79, 80, 89, 92, 103, 132, 153, 158, 181, 185, 217, 243, 247, 265, 285, 321, 348, 372, 394, 406, 451, 518, 527, 608, 665, 673, 690, 716, 741]}}, "density_of_states": {"bin_width_cm-1": 40, "percent_of_modes": [1, 9, 10, 8, 9, 10, 4, 5, 5, 7, 3, 4, 2, 4, 0, 5, 5, 4, 6, 0]}, "mean_frequency_cm-1": 332, "mean_frequency_by_element_cm-1": {"Ni": 215, "Co": 203, "Te": 174, "O": 425}, "debye_temperature_of_the_mean_frequency_K": 636, "widest_gap_cm-1": 51, "branch_groups": [{"branches": 18, "range_cm-1": [0, 360], "kinetic_energy_percent": {"O": 40, "Te": 29, "Ni": 15, "Co": 15}}, {"branches": 6, "range_cm-1": [371, 547], "kinetic_energy_percent": {"O": 87}}, {"branches": 6, "range_cm-1": [598, 761], "kinetic_energy_percent": {"O": 92}}], "zero_point_energy_meV_per_atom": 61.7, "vibrational_free_energy_meV_per_atom": {"50 K": 61, "100 K": 59, "200 K": 47, "298 K": 27, "600 K": -71, "1000 K": -256}, "vibrational_entropy_J_per_K_mol_atoms": {"50 K": 2.4, "100 K": 7.1, "200 K": 15.9, "298 K": 23.0, "600 K": 38.1, "1000 K": 50.3}, "isochoric_heat_capacity_J_per_K_mol_atoms": {"50 K": 4.3, "100 K": 9.5, "200 K": 16.0, "298 K": 19.5, "600 K": 23.2, "1000 K": 24.3}, "isochoric_specific_heat_at_298_K_J_per_g_K": 0.417, "mean_on_site_force_constant_N_per_m": {"Ni": 190, "Co": 187, "Te": 446, "O": 211}, "rms_displacement_along_one_axis_at_298_K_Å": {"Ni": 0.09, "Co": 0.102, "Te": 0.096, "O": 0.112}, "rms_displacement_along_one_axis_at_0_K_Å": {"Ni": 0.042, "Co": 0.045, "Te": 0.037, "O": 0.061}, "rms_displacement_by_axis_at_298_K_Å": {"Ni": {"a": 0.08, "b": 0.099, "c": 0.088}, "Co": {"a": 0.098, "b": 0.115, "c": 0.1}, "Te": {"a": 0.087, "b": 0.093, "c": 0.103}, "O": {"a": 0.106, "b": 0.118, "c": 0.115}}}, "structure": {"cell": {"a": 9.413, "b": 6.586, "c": 5.826, "beta": 127.56}, "sites": [["Ni", "2a", 0, 0, 0], ["Co", "2b", 0, 0.5864, 0.5], ["Te", "4c", 0.2329, 0.1677, 0.7704], ["O", "4c", 0.0406, 0.2022, 0.7845], ["O", "4c", 0.071, 0.7484, 0.839], ["O", "4c", 0.2325, 0.443, 0.6734]], "relaxed_in": "r²SCAN+U (U = 2.4 eV on Ni and 2.3 eV on Co)", "starting_structure": "a calculated one from the Alexandria database"}, "ground_state": {"method": "r²SCAN+U", "program": "dft", "energy_above_hull_meV_per_atom": 46, "magnetic_order": "ferrimagnetic"}, "notes_on_the_results": {"notes": ["For the interpolation, each force constant, apart from the dipoles' part, which is summed by Ewald's method, is shared among its pair's periodic images, with weights that fall as the seventh power of their distance, and the shares are then adjusted to meet Born and Huang's conditions of rotational invariance and zero stress. That leaves the modes at the superlattice's own wavevectors as they were calculated.", "The zone's boundary is listed only where a wave doubles the cell. The softest mode there has 54% of its kinetic energy on Te, 19% on O, 17% on Co and 11% on Ni.", "The dispersion's lines are in the reciprocal axes of the conventional cell, and run from Γ up to the wave that doubles the primitive cell. A point with * is interpolated, which is least sure for the lowest branches, and can make a real mode imaginary, or an imaginary one real. At ζ = 0 the longitudinal modes have their shift for that direction."]}, "run_times": {"this_property": ["r²SCAN+U single point (10 atoms, 128 k-points, spin-polarised): 30 s on 4 vCPUs (AMD EPYC).", "r²SCAN+U single point, 141 runs (spin-polarised): from 10 s (10 atoms, 128 k-points) to 93 s (20 atoms, 64 k-points) on 16 vCPUs, summing to 96 min.", "PBEsol+U single point, 5 runs (10 atoms, spin-polarised): from 9 s (48 k-points, light settings) to 42 s (294 k-points) on 4 vCPUs (Intel Xeon), summing to 87 s.", "PBEsol+U search for the lowest filling of the orbitals, 2 runs (10 atoms, 3×3×3 k-mesh, spin-polarised, light settings): 11 to 28 s each on 4 vCPUs (Intel Xeon).", "PBEsol+U relaxation (10 atoms, 4×4×4 k-mesh, spin-polarised, 8 steps): 35 s on 4 vCPUs (Intel Xeon).", "PBEsol+U single point with band energies, 2 runs (10 atoms, 294 k-points, spin-polarised): 16 s (bands at 43 k-points) and 28 s (bands at 136 k-points) on 16 vCPUs (Intel Xeon).", "PBEsol+U single point with band energies (10 atoms, 294 k-points, bands at 15 k-points, spin-polarised): 28 s on 4 vCPUs (Intel Xeon).", "PBEsol+U DFPT permittivity and Born charges with their ground state (10 atoms, 96 k-points, further k-points of its own for the field's response, spin-polarised): 51 s on 16 vCPUs (Intel Xeon).", "phonopy, phonon spectrum and thermal properties from given force constants (10 atoms): 5 s on 4 vCPUs (Intel Xeon).", "phonopy, phonon spectrum and thermal properties from given force constants (10 atoms): 46 s on 1 vCPU (Intel Xeon).", "phonopy, phonon density of states from given force constants (10 atoms): 19 s on 1 vCPU (Intel Xeon).", "phonopy, phonon dispersion from given force constants (10 atoms): 1 s on 1 vCPU (Intel Xeon).", "Together these used 26 vCPU-hours."]}}